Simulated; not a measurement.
{"formula": "NbBS", "space_group": "P-3m1", "property": "relaxed structure and formation energy", "method": {"name": "r²SCAN+rVV10", "program": "dft", "known_error": "On layered crystals in our tests, it missed measured formation enthalpies by 0.08 eV per atom and volumes by 1.9% on average. Its competing phases and elements may have used any of our builds. Put on one zero, their energies agreed within 0.13 meV per atom in nine of ten, but about one magnetic run in fifty ended in another state."}, "notes": ["The hull is built from a list of measured and predicted phases of these elements, in the same method. Most of those were relaxed by a learned potential and then loosely by DFT, which in a few left the potential's cell as it was.", "In our tests the cohesive energies of 22 transition metals missed by 0.4 eV per atom on average, and a compound carries its elements' errors in proportion.", "The states at the Fermi level are averaged over about 0.1 eV.", "The formation energy is relative to bcc Nb, α-rhombohedral B and orthorhombic S₈."], "values": {"formation_energy_eV_per_atom": -1.057, "energy_above_hull_meV_per_atom": 18, "cohesive_energy_eV_per_atom": 6.44, "band_gap_eV": 0.0, "states_at_fermi_level_per_eV_per_atom": 0.2, "unenhanced_sommerfeld_coefficient_mJ_per_K2_per_mol_of_atoms": 0.47, "density_g_per_cm3": 5.33, "volume_Å3_per_atom": 14.1, "magnetic_order": "none", "dimensions_of_bonding": 2, "is_polar": false, "nearest_neighbours_Å": {"B–B": 1.85, "Nb–B": 2.43, "Nb–S": 2.47}, "neighbours": {"Nb": "6 B (3 at 2.43 and 3 at 2.44 Å), 3 S at 2.47 Å and 7 Nb (1 at 3.17 and 6 at 3.20 Å)", "B": "3 B at 1.85 Å and 6 Nb (3 at 2.43 and 3 at 2.44 Å)", "S": "3 Nb at 2.47 Å"}, "lowest_mixture_of_other_formulas": [{"formula": "Nb2S3", "space_group": "P6_322", "share_of_atoms": 0.541, "formation_energy_eV_per_atom": -1.361, "structure_is_from": "our own calculations"}, {"formula": "Nb5B12", "space_group": "R-3m", "share_of_atoms": 0.398, "formation_energy_eV_per_atom": -0.727, "structure_is_from": "our own calculations"}, {"formula": "B6S", "space_group": "Pmna", "share_of_atoms": 0.061, "formation_energy_eV_per_atom": -0.316, "structure_is_from": "our own calculations"}], "energy_above_that_mixture_meV_per_atom": -12}, "structure": {"cell": {"a": 3.202, "c": 9.526}, "sites": [["Nb", "2c", 0, 0, 0.1665], ["B", "2d", "1/3", "2/3", 0.0007], ["S", "2d", "1/3", "2/3", 0.6621]], "relaxed_in": "r²SCAN+rVV10", "before_relaxation": {"source": "a calculated one from the Alexandria database", "space_group": "C2/m", "cell": {"a": 5.56, "b": 3.21, "c": 10.488, "beta": 91.5}, "sites": [["Nb", "4i", 0.0076, 0, 0.1528], ["B", "4i", 0.3334, 0, 0.0005], ["S", "4i", 0.318, 0, 0.6892]]}}, "notes_on_the_results": {"notes": ["DFT reaches this structure both by itself and after a learned potential has taken the relaxation's first steps. No distortion of lower symmetry was looked for, except any that an order of spins or orbitals brings, so the crystal may be unstable against one.", "The crystal's relaxation began in space group C2/m with 6 atoms in the primitive cell, and ended within 0.03 Å of the higher symmetry of space group P-3m1.", "Through its 3 S, Nb shares corners with 6 Nb (Nb–S–Nb 81°). That count leaves out B.", "The strongest bonds, judged by their lengths, form layers, and the shortest contact between those is S–S at 3.60 Å.", "The crystal lies 18 meV per atom above another structure of this formula, one from our own calculations in space group R3m. That structure has a formation energy of −1.075 eV per atom and 14.0 Å³ per atom, and is listed with 6 atoms in its primitive cell. On its own mesh of k-points, that structure's gap is zero in r²SCAN+rVV10.", "No lower state came from starting with parallel spins.", "Its electrons could fill whole bands, but these overlap the next by at least 1.49 eV."]}, "run_times": {"relaxation_and_ground_state": ["The learned potential PET-MAD, first guess at the structure, which DFT may not use (6 atoms): 14 s on 4 vCPUs (AMD EPYC).", "r²SCAN+rVV10 single point, 5 runs (6 atoms): from 8 s (98 k-points, spin-polarised) to 13 s (384 k-points, spin-polarised, light settings) on 4 vCPUs (AMD EPYC), summing to 48 s.", "r²SCAN+rVV10 relaxation, 2 runs (6 atoms): 12 s (480 k-points, 9 steps) and 17 s (1,125 k-points, 6 steps) on 16 vCPUs (AMD EPYC).", "r²SCAN+rVV10 relaxation, 2 runs (6 atoms): 13 s (192 k-points, 6 steps) and 14 s (160 k-points, 7 steps) on 4 vCPUs (AMD EPYC).", "r²SCAN+rVV10 single point with band energies (6 atoms, 540 k-points, bands at 642 k-points): 6 s on 16 vCPUs (AMD EPYC).", "Together these used 15 vCPU-minutes."]}}